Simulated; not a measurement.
{"formula": "Sr2SnS4", "space_group": "Ama2", "property": "point defect", "of": {"defect": "interstitial H"}, "method": {"name": "HSE06 supercell at one k-point, with the atoms held where r²SCAN+rVV10 left them after a search in PBEsol, and corrected for its size", "program": "VASP 6.6.1, with our DFT code for the band gap and the permittivities, and pydefect 0.10.1 for the correction", "known_error": "Hydrogen's levels were 0.09 eV from measured ones on average in eight semiconductors, though in wide gaps it came out deep where a shallow state is also seen."}, "notes": ["Charges from +1 to −1 were calculated, in a supercell of 56 atoms whose images lie 12.3 Å apart. There, at one mean-value k-point, away from Γ, VASP relaxed eleven defect structures with PBEsol, and then, with r²SCAN+rVV10, the best at each charge that the defect held. A relaxation stops, often at its first step in the second functional, once it is predicted to gain under 4 meV more in the first or 8 meV in the second, and that gain is counted. One that runs out of steps may have up to 50 meV left. The size correction (after Kumagai and Oba) uses a static permittivity of 10.5 to 11.2 by axis.", "Only its likeliest places were calculated, so a lower one may have been missed. Only the nearest neighbours are listed, so longer bonds may be left out.", "The remaining notes are on the crystal's structure and ground state.", "The gap in r²SCAN+rVV10 is typically 20 to 30% too narrow, by our tests."], "caution": "Some of these results are doubtful; see the notes after them.", "structure": {"cell": {"a": 9.981, "b": 10.312, "c": 7.269}, "sites": [["Sr", "4a", 0, 0, 0], ["Sr", "4b", 0.25, 0.1912, 0.4607], ["Sn", "4b", 0.25, 0.2773, 0.9725], ["S", "4b", 0.25, 0.0701, 0.8145], ["S", "4b", 0.25, 0.4396, 0.7378], ["S", "8c", 0.0546, 0.2742, 0.1646]], "relaxed_in": "r²SCAN+rVV10", "starting_structure": "a measured one from the Crystallography Open Database"}, "values": {"host_band_gap_eV": 3.61, "stable_charges": [1, -1], "transition_levels": [{"charges": "+1/-1", "above_valence_band_eV": 2.52, "below_conduction_band_eV": 1.09}]}, "ground_state": {"method": "r²SCAN+rVV10", "program": "our DFT code", "energy_above_hull_meV_per_atom": 20, "magnetic_order": "none"}, "notes_on_the_results": {"notes": ["VASP then ran HSE06 on three of the defect's structures and on the perfect cell, with the atoms held. Those are the states that were stable in r²SCAN or might become so, and the hybrid hasn't tested any other charge. The valence-band top is the perfect cell's highest level, moved by r²SCAN's step from its k-point to the true top, and the gap of 3.6 eV is HSE06's by our DFT code. These values leave out spin–orbit coupling, which narrows the ground state's gap by 0.02 eV.", "As the Fermi level rises through the gap, the defect's charge goes from +1 to −1. (+1/−1) lies 2.52 eV above the valence-band top and 1.09 eV below the conduction-band bottom. It takes more than one electron at once (negative U), and there the charge 0 lies 0.29 eV higher.", "Counting from the valence-band top, the study from r²SCAN+rVV10's energies, in the same gap, has (+1/−1) at 2.44 eV.", "At a charge of +1, it has 1 S at 1.37 Å. At a charge of −1, it has 1 Sn at 1.75 Å and 1 Sr at 2.27 Å.", "HSE06 often makes so wide a gap too narrow, by a few tenths of an eV or, in the widest, by over 2 eV, so levels may lie further from one edge or both than is given, and one just inside the true gap may be missed."]}, "run_times": {"this_property": ["Our DFT code, r²SCAN single point, 2 runs (14 atoms): 14 s (32 k-points) and 26 s (108 k-points) on 4 vCPUs (AMD EPYC).", "Our DFT code, r²SCAN single point with band energies (14 atoms, 32 k-points, bands at 55 k-points): 16 s on 16 vCPUs (AMD EPYC).", "Our DFT code, r²SCAN single point with band energies (14 atoms, 32 k-points, bands at 15 k-points): 21 s on 4 vCPUs (AMD EPYC).", "Our DFT code, HSE06 single point with band energies (14 atoms, 18 k-points, bands at 2 k-points): 54 s on 16 vCPUs (AMD EPYC).", "Our DFT code, r²SCAN single point with band energies (14 atoms, 63 k-points, bands at 4 k-points): 15 s on 4 vCPUs (AMD EPYC).", "Our DFT code, r²SCAN DFPT Γ-point phonons, permittivity and Born charges with their ground state (14 atoms, 32 k-points, further k-points of its own for the field's response): 35 s on 16 vCPUs (AMD EPYC).", "pydefect, finite-size charge corrections, 13 runs: 2 s each on 4 vCPUs, summing to 26 s.", "Its runs, timed or not, include those on the perfect crystal, and the semilocal search for the defect's structures."]}}